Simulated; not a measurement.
{"formula": "Rh2Pt", "space_group": "Pnma", "property": "relaxed structure and formation energy", "method": {"name": "r²SCAN", "program": "dft", "known_error": "On alloys and other crystals with few anions or none in our tests, it missed measured formation enthalpies by 0.05 eV per atom and volumes by 1.5% on average. Its competing phases and elements may have used any of our builds. Put on one zero, their energies agreed within 0.13 meV per atom in nine of ten, but about one magnetic run in fifty ended in another state."}, "notes": ["A learned potential took the relaxation's first steps, and DFT finished it. No distortion of lower symmetry was looked for, except any that an order of spins or orbitals brings, so the crystal may be unstable against one.", "The values with spin–orbit coupling rest on a further run, with no atom moved. All the others leave it out.", "The hull is built from a list of measured and predicted phases of these elements, in the same method. Most of those were relaxed by a learned potential and then loosely by DFT, which in a few left the potential's cell as it was.", "In our tests the cohesive energies of 22 transition metals missed by 0.4 eV per atom on average, and a compound carries its elements' errors in proportion.", "The states at the Fermi level are averaged over about 0.1 eV.", "A label such as Rh1 counts that element's sites, in the structure's order.", "The formation energy is relative to fcc Rh and fcc Pt.", "Our list of phases has no other structure of this formula, so none was compared."], "structure": {"cell": {"a": 5.442, "b": 3.846, "c": 8.161}, "sites": [["Rh", "4c", 0.1236, 0.25, 0.0826], ["Rh", "4c", 0.1244, 0.25, 0.7528], ["Pt", "4c", 0.1264, 0.25, 0.4147]], "relaxed_in": "r²SCAN", "before_relaxation": {"source": "a calculated one from the Open Quantum Materials Database", "space_group": "Pnma", "cell": {"a": 5.452, "b": 3.899, "c": 8.205}, "sites": [["Rh", "4c", 0.1231, 0.25, 0.0832], ["Rh", "4c", 0.1265, 0.25, 0.7533], ["Pt", "4c", 0.1256, 0.25, 0.4153]]}}, "values": {"formation_energy_eV_per_atom": -0.022, "energy_above_hull_meV_per_atom": 3, "cohesive_energy_eV_per_atom": 5.54, "band_gap_eV": 0.0, "states_at_fermi_level_per_eV_per_atom": 1.51, "unenhanced_sommerfeld_coefficient_mJ_per_K2_per_mol_of_atoms": 3.56, "density_g_per_cm3": 15.59, "volume_Å3_per_atom": 14.23, "magnetic_order": "none", "formation_energy_with_spin_orbit_eV_per_atom": -0.028, "band_gap_with_spin_orbit_eV": 0.0, "states_at_fermi_level_with_spin_orbit_per_eV_per_atom": 1.48, "dimensions_of_bonding": 3, "is_polar": false, "nearest_neighbours_Å": {"Rh–Rh": 2.69, "Rh–Pt": 2.7}, "neighbours": {"Rh1": "7 Rh (1 at 2.69, 4 at 2.71 and 2 at 2.74 Å) and 5 Pt (2 at 2.71, 2 at 2.72 and 1 at 2.74 Å) [cuboctahedron]", "Rh2": "7 Rh at 2.69 to 2.74 Å and 5 Pt (2 at 2.70, 2 at 2.73 and 1 at 2.76 Å) [cuboctahedron]", "Pt": "10 Rh at 2.70 to 2.76 Å and 2 Pt at 2.74 Å [cuboctahedron]"}, "lowest_mixture_of_other_formulas": [{"formula": "Rh3Pt", "space_group": "I4/mmm", "share_of_atoms": 0.667, "formation_energy_eV_per_atom": -0.023, "structure_is_from": "the Materials Project"}, {"formula": "RhPt", "space_group": "I4_1/amd", "share_of_atoms": 0.333, "formation_energy_eV_per_atom": -0.029, "structure_is_from": "Alexandria"}], "energy_above_that_mixture_meV_per_atom": 3}, "notes_on_the_results": {"notes": ["The relaxed crystal is itself among the listed phases, one from OQMD.", "No lower state came from starting with parallel or opposed spins. The first, coarse run had moments, which died in the relaxation."]}, "run_times": {"relaxation_and_ground_state": ["The learned potential PET-MAD, first guess at the structure, which DFT may not use (12 atoms): 16 s on 4 vCPUs (AMD EPYC).", "r²SCAN single point, 19 runs (12 atoms): from 12 s (210 k-points, light settings) to 1.7 min (210 k-points, spin-polarised, light settings) on 4 vCPUs, summing to 11 min.", "r²SCAN single point (12 atoms, 210 k-points, spin-polarised, light settings): 15 s on 16 vCPUs (Intel Xeon).", "r²SCAN relaxation (12 atoms, 210 k-points, spin-polarised, 4 steps): 4 s on one H100 GPU.", "r²SCAN relaxation, 2 runs (12 atoms, 4 steps): 37 s (528 k-points) and 58 s (210 k-points, spin-polarised) on 4 vCPUs (AMD EPYC).", "r²SCAN single point with band energies (12 atoms, 280 k-points, bands at 240 k-points): 43 s on 4 vCPUs (AMD EPYC).", "r²SCAN single point with density of states (12 atoms, 108 k-points, 864-point k-mesh for the density of states): 13 s on 4 vCPUs (AMD EPYC 9R45).", "r²SCAN+SOC single point with density of states (12 atoms, 108 k-points, 864-point k-mesh for the density of states): 78 s on 4 vCPUs (Intel Xeon 6975P-C).", "Together these used 65 vCPU-minutes and 4 s of an H100."]}}